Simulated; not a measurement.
{"title": "On bare β-Ga₂O₃(010), WCl₆ converts the oxide: one Ga atom leaves with Cl ligands, and the rest of the reagent stays", "sort": "conversion", "process": "A model of a step in thermal atomic layer etching. Materials and reagents are varied systematically, so this pair needn't be a known or workable etch.", "surface": "bare β-Ga₂O₃(010). The reacting atom is one of the top Ga atoms, chosen for its low coordination. It starts with 3 O as neighbours.", "notation": "Each energy is that of its equation's right side less the left, so it's negative where energy is released. What isn't in square brackets is a gas.", "series": [{"series": "On oxides, WCl₆ converts the oxide: a metal atom leaves with Cl ligands, and the rest of the reagent stays", "what_changes": "the surface", "here": "bare β-Ga₂O₃(010)"}, {"series": "On bare β-Ga₂O₃(010), a reagent converts the oxide: one Ga atom leaves with Cl ligands, and the rest of the reagent stays", "what_changes": "the reagent", "here": "WCl₆"}], "method": {"slab": "The slab was cut from the bulk crystal, with 6 planes, of which the lowest 2 are held. Its back is bare and relaxed. For this record DFT relaxed all but the 40 held atoms of the slab's 120 (Ga₄₈O₇₂), in a periodic cell of 11.59 by 12.21 Å at 104° (1.37 nm²) that is 27.5 Å high.", "dft": "Plane-wave PAW DFT in our DFT code, with a cutoff of 570 eV (around which the plane waves fade out), the Γ point alone, Gaussian smearing of 0.02 eV and a dipole correction. Each gas is one molecule in a box, at the same cutoff. Structures were converged on r²SCAN+rVV10's own forces, to 0.03 eV/Å unless a doubt says otherwise, by our optimiser, in which a learned potential only chooses the next point. Each energy is then a single point with a search for lower electronic states, magnetic ones included. The values in HSE06-D3(BJ), rev-vdW-DF2, RPBE and ωB97M-V are such single points on r²SCAN+rVV10's structures, and not those methods' own minima or saddles. RPBE has no dispersion term, so can put a state that dispersion binds, as it does a large adsorbed molecule, far too high.", "search": "Each changed surface was searched with the potential PET-MAD-S 1.6, learned from r²SCAN without spin, with D3(BJ) added, in 576 relaxations from random starts, short hot dynamics, ligands placed anew and hops of anions. Only forms in which every ligand is whole and bonded to some metal atom or the new centre, and no other metal atom has moved by over 1.6 Å, were counted. Those counts include a deeper search, from new starts and with more moves of anions, for the surface with 1 W in place of its Ga atom, and 3 Cl adsorbed. Molecules' shapes and spins were searched with the learned potential OrbMol-v2. DFT relaxed the lowest one or few of each, and its own lowest is given. A lower form may exist."}, "known_errors": ["This sort of step hasn't been checked against measurements on surfaces.", "A search with twice the effort and another seed led DFT to a form of one of the changed surfaces over 0.1 eV lower in 11 of 46 repeated cases (by up to 1.33 eV). Those repeats were made without any deeper search. On halides, slabs with 1.5 to 2.1 times the atoms changed 12 cases' energies by 0.076 eV on average (2.1% of their mean size), and by at most 0.22. VASP, on the same structures and where it found the same total moments, changed 26 cases' energies by 0.035 eV on average (1.3% of their mean size), and by at most 0.18. A finer k-mesh changed 24 cases' energies by 0.007 eV on average (0.2% of their mean size), and by at most 0.08.", "With two or more ligands on the atom, one search alone can miss a far lower form. ", "Molecules and crystals passed our check of the changes between like cases, against measured or tabulated enthalpies, which include the vibrations that these energies lack. r²SCAN+rVV10's mean errors, with their shares of the enthalpies' mean size, were 0.17 eV (5%) for 19 sublimations of halides, 0.10 eV (9%) for 13 gaseous dimers and adducts, 0.31 eV (33%) for 9 gas reactions that each exchange two to four F for Cl (half of it from InF₃ alone) and 0.33 eV (35%) for 4 reactions that form gaseous acetylacetonates. In the first two groups its values mostly lie above the enthalpies. On r²SCAN+rVV10's structures the four shares were 4, 8, 50 and 52% in HSE06-D3(BJ); 11, 10, 39 and 46% in rev-vdW-DF2; 43, 42, 41 and 53% in RPBE; 4, 5, 35 and 24% in ωB97M-V.", "Energies are electronic ones, extrapolated to no smearing, with no zero-point, thermal or entropy terms and no spin–orbit coupling. They hold for this slab and coverage, and the slab's size wasn't varied for this case.", "These are differences between minima. No barrier was calculated, nor any decomposition of the ligands, and each gas is the one written molecule, though some would condense or form larger ones.", "A conversion counts from the free reagent and the bare surface, so it includes the binding of all that stays. The merely adsorbed reagent may lie far lower, so a negative value doesn't show that the oxide is etched."], "values": [{"quantity": "energy of the conversion", "definition": "[the starting surface] + WCl₆ → [the surface with 1 W in place of its Ga atom, and 3 Cl adsorbed] + GaCl₃", "eV": {"r²SCAN+rVV10": -6.11, "HSE06-D3(BJ)": -6.6, "rev-vdW-DF2": -5.71, "RPBE": -5.8, "ωB97M-V": -6.76}, "agreement": "The 4 methods with dispersion agree on the sign, and span 1.05 eV, or 17% of r²SCAN+rVV10's value. RPBE, without dispersion, has the same sign as r²SCAN+rVV10."}], "notes": ["In the converted surface, 2 of the surface's own O have changed site. That state's energy includes this, on which the methods can differ much."], "states": {"about": "All of these are r²SCAN+rVV10's, unless a key names another method. An atom's number is its place in the cell, and a bonded neighbour is any atom within about 1.3 times the sum of the covalent radii. A slab's gap and edges are those of the whole thin slab at its k-points, surface states and underside included, so they aren't the material's own. Where a molecule has no bound empty level, its LUMO is a state of its box. The dipole is the whole cell's, and is positive where its positive end is on top. Numbers differ from state to state. Positions are those of the reacting atom, its ligands and their bonded neighbours, or of the atoms around a vacancy, with the vacuum along +z.", "each": [{"state": "the starting surface", "formula": "Ga₄₈O₇₂", "bonded_neighbours_Å": {"Ga104": "O111 1.73, O116 1.79, O98 1.83"}, "bonds_that_tie_it_to_the_surface_Å": {"Ga104": [1.73, 1.79, 1.83]}, "bader_charges_e": {"Ga104": 1.85}, "gap_eV": {"r²SCAN+rVV10": 1.92, "HSE06-D3(BJ)": 3.11}, "band_edges_from_the_vacuum_eV": {"r²SCAN+rVV10": {"highest_filled": -6.41, "lowest_empty": -4.48}, "HSE06-D3(BJ)": {"highest_filled": -7.19, "lowest_empty": -4.08}}, "dipole_e_Å": 0.0, "positions_Å": "O98 4.44 11.78 12.22; Ga104 4.29 10.41 13.43; O111 2.68 9.92 13.80; O116 5.84 9.57 13.76"}, {"state": "WCl₆", "formula": "WCl₆", "bonded_neighbours_Å": {"W1": "Cl2 2.29, Cl6 2.29, Cl4 2.29, Cl7 2.29, Cl5 2.29, Cl3 2.29"}, "bader_charges_e": {"W1": 2.55, "Cl7": -0.42}}, {"state": "the surface with 1 W in place of its Ga atom, and 3 Cl adsorbed", "formula": "Ga₄₇WO₇₂Cl₃", "other_starts_relaxed_by_dft_lie_higher_by_eV": [0.12, 0.24, 0.24], "bonded_neighbours_Å": {"W120": "O115 1.79, O113 1.82, O110 1.83, O98 1.94, O109 2.01"}, "bonds_that_tie_it_to_the_surface_Å": {"W120": [1.79, 1.82, 1.83, 1.94, 2.01]}, "ligands'_bonds_to_metal_atoms_Å": ["Cl: Cl121–Ga103 2.15", "Cl: Cl122–Ga105 2.12", "Cl: Cl123–Ga107 2.11"], "bader_charges_e": {"W120": 3.02, "Cl121": -0.57, "Cl122": -0.57, "Cl123": -0.58, "sum over the ligands": -1.72}, "gap_eV": {"r²SCAN+rVV10": 1.79, "HSE06-D3(BJ)": 2.95}, "band_edges_from_the_vacuum_eV": {"r²SCAN+rVV10": {"highest_filled": -7.12, "lowest_empty": -5.33}, "HSE06-D3(BJ)": {"highest_filled": -7.95, "lowest_empty": -5.0}}, "dipole_e_Å": -0.77, "positions_Å": "O98 4.36 11.96 12.09; Ga103 -1.38 10.82 13.79; Ga105 5.81 16.24 13.59; Ga107 5.76 7.46 13.60; O109 3.31 13.53 13.58; O110 2.52 11.94 15.13; O113 5.57 11.69 14.56; O115 3.22 10.05 13.42; W120 3.87 11.64 13.93; Cl121 -0.77 11.84 15.58; Cl122 5.81 14.84 15.19; Cl123 5.72 8.72 15.30"}, {"state": "GaCl₃", "formula": "GaCl₃", "bonded_neighbours_Å": {"Ga1": "Cl4 2.10, Cl3 2.10, Cl2 2.10"}, "bader_charges_e": {"Ga1": 1.61, "Cl2": -0.54, "Cl3": -0.54, "Cl4": -0.54}, "homo_lumo_gap_eV": {"r²SCAN+rVV10": 5.66, "HSE06-D3(BJ)": 6.61}, "positions_Å": "Ga1 7.93 8.04 7.93; Cl2 7.78 6.52 9.37; Cl3 6.42 9.49 7.78; Cl4 9.58 8.11 6.63"}]}, "run_times": ["r²SCAN+rVV10 relaxation in our DFT code, with the learned potential PET-MAD choosing the steps, 5 runs (120 to 123 atoms): 58 to 185 s each on 16 vCPUs (AMD EPYC, Intel Xeon).", "r²SCAN+rVV10 single point in our DFT code, with a search for lower electronic states, 5 runs (120 to 123 atoms): 66 to 103 s each on 16 vCPUs (AMD EPYC).", "search for low forms with the learned potential PET-MAD and D3(BJ), 3 runs (122 to 123 atoms): 2,788 to 3,307 s each on 16 vCPUs (AMD EPYC).", "search for low forms with the learned potential PET-MAD and D3(BJ), 2 runs (120 to 123 atoms): 1,531 to 2,287 s each on 32 vCPUs (AMD EPYC, Intel Xeon).", "rev-vdW-DF2 single point in our DFT code, with a search for lower electronic states, 2 runs (120 to 123 atoms): 42 to 79 s each on 16 vCPUs (AMD EPYC, Intel Xeon).", "RPBE single point in our DFT code, with a search for lower electronic states, 2 runs (120 to 123 atoms): 30 to 50 s each on 16 vCPUs (AMD EPYC, Intel Xeon).", "HSE06-D3(BJ) single point in our DFT code, with a search for lower electronic states, 2 runs (120 to 123 atoms): 12 to 17 s each on one H200.", "ωB97M-V single point in our DFT code, with a search for lower electronic states, 2 runs (120 to 123 atoms): 27 to 29 s each on one H200.", "search for a molecule's low forms with the learned potential OrbMol-v2, 2 runs (4 to 7 atoms): 17 to 20 s each on 8 vCPUs (AMD EPYC, Intel Xeon).", "r²SCAN+rVV10 relaxation of a molecule in our DFT code, with the learned potential OrbMol-v2 choosing the steps, 2 runs (4 to 7 atoms): 18 to 19 s each on 16 vCPUs (AMD EPYC).", "r²SCAN+rVV10 single point of a molecule in our DFT code, with a search for lower electronic states, 2 runs (4 to 7 atoms): 33 to 52 s each on 8 vCPUs (AMD EPYC).", "rev-vdW-DF2 single point of a molecule in our DFT code, with a search for lower electronic states, 2 runs (4 to 7 atoms): 19 to 26 s each on 8 vCPUs (AMD EPYC).", "RPBE single point of a molecule in our DFT code, with a search for lower electronic states, 2 runs (4 to 7 atoms): 12 s each on 8 vCPUs (AMD EPYC).", "HSE06-D3(BJ) single point of a molecule in our DFT code, with a search for lower electronic states (7 atoms): 8 s on one H200.", "ωB97M-V single point of a molecule in our DFT code, with a search for lower electronic states (7 atoms): 18 s on one H200.", "HSE06-D3(BJ) single point of a molecule in our DFT code, with a search for lower electronic states (4 atoms): 27 s on 8 vCPUs (AMD EPYC).", "ωB97M-V single point of a molecule in our DFT code, with a search for lower electronic states (4 atoms): 56 s on 8 vCPUs (AMD EPYC)."]}